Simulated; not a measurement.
{"title": "On bare NiO(100), one Ni atom takes 1 Me₂amd", "sort": "removal by an acid", "process": "A model of a step in thermal atomic layer etching. Materials and reagents are varied systematically, so this pair needn't be a known or workable etch.", "surface": "bare NiO(100). The reacting atom is one of the top Ni atoms, chosen for its low coordination. It starts with 5 O as neighbours.", "notation": "Each energy is that of its equation's right side less the left, so it's negative where energy is released. What isn't in square brackets is a gas. Me₂amd is N,N'-dimethylacetamidinate.", "series": [{"series": "On oxides, a metal atom takes 1 Me₂amd", "what_changes": "the surface", "here": "bare NiO(100)"}, {"series": "On the (100) face of a rock-salt oxide, a metal atom takes 1 Me₂amd", "what_changes": "the compound", "here": "NiO"}, {"series": "On bare NiO(100), one Ni atom takes 1 of an anionic ligand", "what_changes": "the ligand", "here": "Me₂amd"}, {"series": "On bare NiO(100), one Ni atom takes one Me₂amd after another", "what_changes": "their number", "here": 1}], "method": {"slab": "The slab was cut from the crystal, at r²SCAN+rVV10's lattice, as a stoichiometric and nonpolar one whose ending the learned potential PET-MAD chose. Both its sides were relaxed in r²SCAN+rVV10 before its lowest atoms were held. Its ions start in high spin, in an antiferromagnetic order. The searches for lower electronic states keep that order, and no Hubbard U is used. For this record DFT relaxed all but the 64 held atoms of the slab's 160 (Ni₈₀O₈₀), in a periodic cell of 11.75 by 12.08 Å at 76° (1.38 nm²) that is 27.5 Å high.", "dft": "Plane-wave PAW DFT in our DFT code, with a cutoff of 570 eV (around which the plane waves fade out), the Γ point alone, Gaussian smearing of 0.02 eV and a dipole correction. Each gas is one molecule in a box, at the same cutoff. Structures were converged on r²SCAN+rVV10's own forces, to 0.03 eV/Å unless a doubt says otherwise, by our optimiser, in which a learned potential only chooses the next point. Each energy is then a single point with a search for lower electronic states, magnetic ones included. The values in HSE06-D3(BJ), rev-vdW-DF2, RPBE and ωB97M-V are such single points on r²SCAN+rVV10's structures, and not those methods' own minima or saddles. RPBE has no dispersion term, so can put a state that dispersion binds, as it does a large adsorbed molecule, far too high.", "search": "Each changed surface was searched with the potential PET-MAD-S 1.6, learned from r²SCAN without spin, with D3(BJ) added, in 576 relaxations from random starts, short hot dynamics, ligands placed anew, hops of anions and hops of protons. That potential was shown Mg in place of Ni, and Zn for the reacting atom, and in a second search Ni itself there, for low spin. The lowest forms were then annealed and ranked again by a second learned potential, for further starts. Only forms in which every ligand is whole and bonded to the reacting atom, and no other metal atom has moved by over 1.6 Å, were counted. Those counts include a deeper search, from new starts and with more moves of anions, for the surface with 1 Me₂amd on its Ni atom and 1 H on its O atoms. Molecules' shapes and spins were searched with the learned potential OrbMol-v2. DFT relaxed the lowest one or few of each, and its own lowest is given. A lower form may exist."}, "known_errors": ["This sort missed our check against whether acetylacetone etches oxide powders continuously, a little or not at all, which tests only an order. Over 9 cases, the energy of an atom's whole removal from one flat face in r²SCAN+rVV10 put 7 of 20 like pairs (35%) in the measured order, where the mark was 75% and chance gives 50%. So these energies alone don't tell which oxides an acid etches. No other acid was tested. Split afterwards, 4 of 6 pairs of one valence were right, but only 3 of the other 14. The likely reason is that these energies lack the entropy of the gas that is used up, and so favour a metal that takes more ligands.", "A search with twice the effort and another seed led DFT to a form of one of the changed surfaces over 0.1 eV lower in 11 of 46 repeated cases (by up to 1.33 eV). Those repeats were made without any deeper search. On halides, slabs with 1.5 to 2.1 times the atoms changed 12 cases' energies by 0.076 eV on average (2.1% of their mean size), and by at most 0.22. VASP, on the same structures and where it found the same total moments, changed 26 cases' energies by 0.035 eV on average (1.3% of their mean size), and by at most 0.18. A finer k-mesh changed 24 cases' energies by 0.007 eV on average (0.2% of their mean size), and by at most 0.08.", "With two or more ligands on the atom, one search alone can miss a far lower form. ", "Molecules and crystals passed our check of the changes between like cases, against measured or tabulated enthalpies, which include the vibrations that these energies lack. r²SCAN+rVV10's mean errors, with their shares of the enthalpies' mean size, were 0.17 eV (5%) for 19 sublimations of halides, 0.10 eV (9%) for 13 gaseous dimers and adducts, 0.31 eV (33%) for 9 gas reactions that each exchange two to four F for Cl (half of it from InF₃ alone) and 0.33 eV (35%) for 4 reactions that form gaseous acetylacetonates. In the first two groups its values mostly lie above the enthalpies. On r²SCAN+rVV10's structures the four shares were 4, 8, 50 and 52% in HSE06-D3(BJ); 11, 10, 39 and 46% in rev-vdW-DF2; 43, 42, 41 and 53% in RPBE; 4, 5, 35 and 24% in ωB97M-V.", "Energies are electronic ones, extrapolated to no smearing, with no zero-point, thermal or entropy terms and no spin–orbit coupling. They hold for this slab and coverage, and the slab's size wasn't varied for this case.", "These are differences between minima. No barrier was calculated, nor any decomposition of the ligands, and each gas is the one written molecule, though some would condense or form larger ones."], "values": [{"quantity": "energy to take up the last ligand from its acid", "definition": "[the starting surface] + H(Me₂amd) → [the surface with 1 Me₂amd on its Ni atom and 1 H on its O atoms]", "eV": {"r²SCAN+rVV10": -1.38, "HSE06-D3(BJ)": -1.27, "rev-vdW-DF2": -1.21, "RPBE": 0.19, "ωB97M-V": -1.22}, "agreement": "The 4 methods with dispersion agree on the sign, and span 0.17 eV, or 12% of r²SCAN+rVV10's value. RPBE, without dispersion, has the opposite sign to r²SCAN+rVV10."}], "notes": ["HSE06-D3(BJ)'s values are less sure, since the program warned of the starting surface and the surface with 1 Me₂amd on its Ni atom and 1 H on its O atoms (dispersion reference change).", "D3's coefficients for Ni switch near these structures, by a step of about 0.06 eV for each such atom, so HSE06-D3(BJ)'s values, and any that build on them, are less sure."], "states": {"about": "All of these are r²SCAN+rVV10's, unless a key names another method. An atom's number is its place in the cell, and a bonded neighbour is any atom within about 1.3 times the sum of the covalent radii. Atoms' moments are Hirshfeld's. A slab's gap and edges are those of the whole thin slab at its k-points, surface states and underside included, so they aren't the material's own. The dipole is the whole cell's, and is positive where its positive end is on top. Numbers differ from state to state. Positions are those of the reacting atom, its ligands and their bonded neighbours, or of the atoms around a vacancy, with the vacuum along +z.", "each": [{"state": "the starting surface", "formula": "Ni₈₀O₈₀", "bonded_neighbours_Å": {"Ni76": "O123 2.05, O131 2.07, O142 2.07, O139 2.08, O138 2.08"}, "bonds_that_tie_it_to_the_surface_Å": {"Ni76": [2.05, 2.07, 2.07, 2.08, 2.08]}, "bader_charges_e": {"Ni76": 1.24}, "moments_muB": {"cell": 0.0, "Ni76": -1.6, "sizes on the other Ni": "1.55 to 1.60"}, "gap_eV": {"r²SCAN+rVV10": 1.92, "HSE06-D3(BJ)": 3.71}, "band_edges_from_the_vacuum_eV": {"r²SCAN+rVV10": {"highest_filled": -4.81, "lowest_empty": -2.89}, "HSE06-D3(BJ)": {"highest_filled": -5.58, "lowest_empty": -1.87}}, "dipole_e_Å": 0.0, "positions_Å": "Ni76 4.41 7.27 14.25; O123 4.41 7.30 12.20; O131 2.94 5.81 14.26; O138 2.94 8.74 14.26; O139 5.88 8.74 14.26; O142 5.88 5.81 14.26"}, {"state": "the surface with 1 Me₂amd on its Ni atom and 1 H on its O atoms", "formula": "Ni₈₀C₄H₁₀N₂O₈₀", "other_starts_relaxed_by_dft_lie_higher_by_eV": [0.0, 0.0, 0.2, 0.22, 1.24, 1.25], "bonded_neighbours_Å": {"Ni76": "N161 2.04, O142 2.05, O139 2.08, O123 2.14, O131 2.17", "H176": "O138 0.99"}, "bonds_that_tie_it_to_the_surface_Å": {"Ni76": [2.05, 2.08, 2.14, 2.17]}, "ligands'_bonds_to_metal_atoms_Å": ["Me₂amd: N161–Ni76 2.04, N165–Ni71 1.99"], "rise_from_its_starting_place_Å": 0.13, "bader_charges_e": {"Ni76": 1.24, "N161": -1.25, "N165": -1.26, "sum over the ligands": -0.58}, "moments_muB": {"cell": 0.0, "Ni76": -1.58, "sizes on the other Ni": "1.55 to 1.60"}, "gap_eV": {"r²SCAN+rVV10": 1.84, "HSE06-D3(BJ)": 3.48}, "band_edges_from_the_vacuum_eV": {"r²SCAN+rVV10": {"highest_filled": -4.33, "lowest_empty": -2.49}, "HSE06-D3(BJ)": {"highest_filled": -5.02, "lowest_empty": -1.54}}, "dipole_e_Å": 0.3, "positions_Å": "Ni71 4.47 10.24 14.41; Ni76 4.50 7.27 14.38; O123 4.40 7.29 12.24; O131 2.91 5.81 14.25; O138 2.74 8.77 14.43; O139 5.95 8.74 14.19; O142 5.90 5.79 14.26; N161 4.29 7.68 16.37; C162 4.22 6.45 17.14; C163 4.63 8.82 17.00; C164 5.06 8.76 18.45; N165 4.56 9.99 16.38; C166 4.79 11.21 17.13; H167 3.66 5.72 16.56; H168 5.21 6.02 17.35; H169 3.70 6.58 18.10; H170 4.20 8.84 19.12; H171 5.74 9.57 18.69; H172 5.56 7.82 18.67; H173 5.86 11.44 17.25; H174 4.34 12.04 16.58; H175 4.33 11.20 18.12; H176 3.04 8.54 15.34"}, {"state": "H(Me₂amd)", "formula": "C₄H₁₀N₂", "other_starts_relaxed_by_dft_lie_higher_by_eV": [0.05], "bonded_neighbours_Å": {"H1": "N2 1.00"}, "bader_charges_e": {"H1": 0.39, "N6": -1.24}}]}, "run_times": ["r²SCAN+rVV10 relaxation in our DFT code, with the learned potential PET-MAD choosing the steps, 8 runs (160 to 176 atoms): 346 to 4,544 s each on 16 vCPUs (AMD EPYC, Intel Xeon).", "r²SCAN+rVV10 single point in our DFT code, with a search for lower electronic states, 8 runs (160 to 176 atoms): 182 to 730 s each on 16 vCPUs (AMD EPYC, Intel Xeon).", "search for low forms with the learned potential PET-MAD and D3(BJ), 5 runs (161 to 176 atoms): 1,765 to 3,890 s each on 16 vCPUs (AMD EPYC, Intel Xeon).", "search for low forms with the learned potential PET-MAD and D3(BJ) (160 atoms): 2,071 s on 32 vCPUs (AMD EPYC).", "rev-vdW-DF2 single point in our DFT code, with a search for lower electronic states, 2 runs (160 to 176 atoms): 80 to 186 s each on 16 vCPUs (AMD EPYC).", "RPBE single point in our DFT code, with a search for lower electronic states, 2 runs (160 to 176 atoms): 66 to 170 s each on 16 vCPUs (AMD EPYC, Intel Xeon).", "HSE06-D3(BJ) single point in our DFT code, with a search for lower electronic states (160 atoms): 31 s on one H200.", "ωB97M-V single point in our DFT code, with a search for lower electronic states (160 atoms): 80 s on one H200.", "anneals by molecular dynamics, and relaxations with a learned potential, and not DFT (176 atoms): 161 s on one shared H100.", "HSE06-D3(BJ) single point in our DFT code, with a search for lower electronic states (176 atoms): 37 s on one H100.", "ωB97M-V single point in our DFT code, with a search for lower electronic states (176 atoms): 104 s on one H100.", "search for a molecule's low forms with the learned potential OrbMol-v2 (16 atoms): 80 s on 8 vCPUs (AMD EPYC).", "r²SCAN+rVV10 relaxation of a molecule in our DFT code, with the learned potential OrbMol-v2 choosing the steps, 2 runs (16 atoms): 28 to 30 s each on 16 vCPUs (AMD EPYC).", "r²SCAN+rVV10 single point of a molecule in our DFT code, with a search for lower electronic states, 2 runs (16 atoms): 45 to 47 s each on 8 vCPUs (AMD EPYC).", "rev-vdW-DF2 single point of a molecule in our DFT code, with a search for lower electronic states (16 atoms): 47 s on 8 vCPUs (AMD EPYC).", "RPBE single point of a molecule in our DFT code, with a search for lower electronic states (16 atoms): 29 s on 8 vCPUs (AMD EPYC).", "HSE06-D3(BJ) single point of a molecule in our DFT code, with a search for lower electronic states (16 atoms): 27 s on 16 vCPUs (AMD EPYC).", "ωB97M-V single point of a molecule in our DFT code, with a search for lower electronic states (16 atoms): 129 s on 16 vCPUs (AMD EPYC)."]}